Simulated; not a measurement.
{"step": "CH3CH2CH2* → CH3CHCH2* + H*", "face": "Rh(111)", "about": "Part of a network of reactions for the thermal atomic layer deposition of Rh on itself. The slab was cut from the crystal at rev-vdW-DF2's lattice (a = 3.811 Å), and is 6.6 Å thick, with its lowest 50% of atoms held. In rev-vdW-DF2's tests of this slab with Cl, CO and an adatom, a finer k-mesh than the energies' moved an energy of adsorption by up to 0.01 eV (0.6%), a wider cell (where the site was the same) by 0.04 eV (2.1%), and more held layers by 0.06 eV (3.0%), where the percentages are of those energies' mean size. The clean slab has no moment in rev-vdW-DF2, but r²SCAN+rVV10 has a magnetic state that is 3 meV an atom lower, which isn't used.", "method": "Plane-wave PAW DFT in our DFT code. rev-vdW-DF2 made the structures and vibrations, from starts that learned potentials proposed, and r²SCAN+rVV10, optB88-vdW and RPBE are single points on those structures. optB88-vdW is close kin to rev-vdW-DF2, so their agreement shows little, and RPBE has no dispersion, so it binds large fragments too weakly. A star marks what is adsorbed. Each fragment is alone in its cell on a clean face, where a film that grows is crowded and rough. Energies are electronic, with no zero-point energy unless they say so. The slab is Rh64, with its lowest 32 atoms held, in a cell of 1.01 nm² by 25 Å, with a dipole correction. Its k-mesh is 2×2 shifted for structures and 3×3 shifted for energies, which are extrapolated from a Gaussian smearing of 0.2 eV. Each energy had a search for lower electronic states. rev-vdW-DF2's also tested for a magnet, and the other methods have spin only where it found one. Wavenumbers are with the slab held still, so by the reduced mass the stretch of a bond to one of its atoms is too low, by up to about half where that atom is much the lighter. Reactants and products are each at their lowest found, and apart, from runs that aren't among those timed here. Atoms count as bonded within 1.22 times the sum of their covalent radii plus 0.1 Å, and hollows of different stacking aren't told apart.", "search": "The learned potential PET-MAD began 18 scans and 40 guesses with the bonds half made, and refined the lowest, which it also tried at 24 other places. Another learned potential climbed from 32 copies of the lowest tops. DFT tried 3 of the lowest paths, and a lower one may exist. Moves between sites and conformers are taken to be faster than the step. One calculator jumped between all these structures, which is the likely cause of any warning on its trajectory's energy.", "known_errors": ["Against 15 barriers of small molecules on Ru, Rh, Ir and NiAl, derived from measurements (three are those of functionals that match molecular beams, one of them RPBE), the mean absolute error was 0.41 eV (46% of the mean size) in rev-vdW-DF2, 0.50 (55%) in r²SCAN+rVV10, 0.35 (39%) in optB88-vdW and 0.16 (18%) in RPBE. On average rev-vdW-DF2 put the 7 from the gas 0.56 eV (77%) too low, the 5 splittings on the surface 0.29 eV (31%) too low and the 3 recombinations 0.28 eV (22%) too high. In rev-vdW-DF2, 29 differences between them of over 0.2 eV (0.87 on average) were 58% off, and 86% had the right sign. So rev-vdW-DF2 missed our pass mark (0.2 eV and 25%, with differences under 50% off and 85% right in sign). RPBE met it. Trends between faces are barely tested. No measured case had a halogen, a precursor or a large ligand, or was on Mo or a silicide.", "A random 162 steps were searched again on PET-MAD alone, about three times as hard and from another seed. In rev-vdW-DF2 its top was over 0.1 eV lower (about 14% of a typical barrier) in 24, and that much higher in 11. Only 10 of the lower ones were converged saddles that lead to the products, and those were at most 0.5 eV lower.", "As a test of the program alone, VASP made r²SCAN+rVV10 single points on the same structures for 1099 steps of smaller fragments without spin. Its barriers differed from our DFT code's by a mean 0.004 eV (0.6% of their mean size), and by at most 0.03."], "outcome": "The top is a saddle that was converged on DFT's forces, with a negative curvature along its mode. DFT relaxations from its two sides gave the structures before and after it. Those could stop at 0.05 eV/Å, so either may be a shelf and no true minimum.", "top_above_the_reactants_eV": {"rev-vdW-DF2": 0.27, "r²SCAN+rVV10": 0.24, "optB88-vdW": 0.37, "RPBE": 0.4, "range": "0.16 eV, 50% of their mean size (0.13 eV without RPBE)"}, "reaction_energy_eV": {"rev-vdW-DF2": -0.46, "r²SCAN+rVV10": -0.51, "optB88-vdW": -0.44, "RPBE": -0.39, "range": "0.12 eV, 27% of their mean size (0.07 eV without RPBE)", "signs": "agree"}, "rates": {"about": "By transition-state theory, at kT/h over the highest in free energy of the top and the two sides, with no tunnelling, diffusion or count of equivalent paths. Where two fragments meet, a constant is per site, and is to be multiplied by both coverages. The adsorbate's atoms vibrate harmonically on a rigid slab, with imaginary modes and those under 50 cm⁻¹ raised to that, which understates the entropy of what is loosely bound.", "°C": [200, 300, 400], "forward": {"rev-vdW-DF2_zero_point_change_to_the_top_eV": -0.12, "rev-vdW-DF2_prefactor_over_the_top_at_300_°C_per_s": "7.1e+12", "log10_rate_constant_per_s": {"rev-vdW-DF2": [11.2, 11.6, 11.8], "r²SCAN+rVV10": [11.5, 11.8, 12.0], "optB88-vdW": [10.1, 10.6, 11.0], "RPBE": [9.8, 10.4, 10.8], "range": [1.7, 1.4, 1.2], "range_without_RPBE": [1.4, 1.2, 1.0]}}, "backward": {"rev-vdW-DF2_zero_point_change_to_the_top_eV": -0.04, "rev-vdW-DF2_prefactor_over_the_top_at_300_°C_per_s": "7.4e+12", "log10_rate_constant_per_s": {"rev-vdW-DF2": [5.6, 6.9, 7.8], "r²SCAN+rVV10": [5.3, 6.7, 7.6], "optB88-vdW": [4.6, 6.1, 7.1], "RPBE": [4.9, 6.3, 7.3], "range": [1.0, 0.8, 0.7], "range_without_RPBE": [1.0, 0.8, 0.7]}}}, "in_rev-vdW-DF2": {"apart": {"CH3CH2CH2*": "C to 2 Rh; H to 1 Rh", "CH3CHCH2*": "C to 1 Rh (×2)", "H*": "H to 3 Rh"}, "along_the_path": {"before": {"eV_against_the_top_on_the_structures_mesh": -0.21, "parting_C4–H5_Å": 1.14, "bonded": "C to 2 Rh; H to 1 Rh (×2)"}, "top": {"eV_against_the_top_on_the_structures_mesh": 0.0, "parting_C4–H5_Å": 1.45, "bonded": "C to 3 Rh; C to 1 Rh; H to 1 Rh"}, "after": {"eV_against_the_top_on_the_structures_mesh": -0.57, "parting_C4–H5_Å": 2.42, "bonded": "C to 3 Rh; C to 1 Rh; H to 3 Rh"}}, "at_the_top": {"bonds_to_the_slab_Å": {"C1–Rh(s)": [2.26, 2.38, 2.4], "C4–Rh(s)": [2.22], "H5–Rh(s)": [1.66]}, "own_bonds_Å": {"C1–C4": 1.48, "C4–C7": 1.52}, "bader_charge_e": -0.06, "bader_charges_e": {"C1": -0.22, "C4": -0.05, "C7": 0.03}, "work_function_eV": {"clean": 5.43, "with_it": 4.54}, "d_band_centre_of_the_bonded_atoms_when_clean_eV": -1.77, "largest_move_of_a_slab_atom_Å": 0.14, "wavenumbers_cm-1": "779i 61 81 142 170 222 286 408 431 535 608 866 970 992 1030 1098 1112 1163 1268 1310 1356 1418 1426 1773 2678 2734 2912 2972 2989 3011", "structure_Å": "C1 0.00 0.00 1.79; H2 0.98 0.49 2.06; H3 0.06 -1.08 2.08; C4 -1.18 0.68 2.35; H5 -2.12 1.36 1.48; H6 -0.93 1.64 2.83; C7 -2.15 -0.17 3.16; H8 -1.69 -0.41 4.14; H9 -3.10 0.35 3.34; H10 -2.37 -1.11 2.64; Rh(s) 0.03 -1.63 0.03; Rh(s) -1.34 0.76 0.14; Rh(s) 1.41 0.76 0.03"}}, "run_times": ["a search for a fragment's poses with the learned potential PET-MAD (74 atoms): 439 s on 16 vCPUs (AMD EPYC).", "a search for a step's saddles with the learned potential PET-MAD (74 atoms): 903 s on 16 vCPUs (AMD EPYC).", "rev-vdW-DF2 search for a saddle and its ends in our DFT code, with the learned potential PET-MAD choosing the steps (74 atoms): 1,193 s on 16 vCPUs (AMD EPYC).", "rev-vdW-DF2 relaxation of a slab in our DFT code (64 atoms): 27 s on 16 vCPUs (AMD EPYC).", "rev-vdW-DF2 single point on a slab in our DFT code, with a search for lower electronic states, 3 runs (64 to 74 atoms): 18 to 439 s each on 16 vCPUs (AMD EPYC).", "r²SCAN+rVV10 single point on a slab in our DFT code, with a search for lower electronic states, 2 runs (64 to 74 atoms): 101 to 281 s each on 16 vCPUs (AMD EPYC).", "optB88-vdW single point on a slab in our DFT code, with a search for lower electronic states, 2 runs (64 to 74 atoms): 40 to 69 s each on 16 vCPUs (AMD EPYC).", "RPBE single point on a slab in our DFT code, with a search for lower electronic states, 2 runs (64 to 74 atoms): 29 to 58 s each on 16 vCPUs (AMD EPYC).", "searches for saddles and their ends with a learned potential, and not DFT (74 atoms): 21 s on one shared H100.", "rev-vdW-DF2 force constants of an adsorbate by finite differences in our DFT code, 2 runs (74 atoms): 528 to 612 s each on 16 vCPUs (AMD EPYC)."]}